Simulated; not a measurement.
{"formula": "Li6AmO6", "space_group": "R-3m", "property": "band gap", "method": {"name": "HSE06, without phonons or spin–orbit coupling", "program": "our DFT code", "known_error": "We have no test on such magnets, and in our tests on four magnetic dioxides of actinides HSE06 missed the measured gap by 0.3 eV on average."}, "notes": ["Whether the gap is direct is judged in the zone of the magnetic cell, which is twice as large as the crystal's primitive cell and folds its bands.", "With americium this gap may depend on the code: in our one test, of its diiodide, VASP's was 0.4 eV narrower than our DFT code's.", "Spin–orbit coupling, which is left out, splits a partly filled f shell, and may change this gap markedly.", "The remaining notes are on the crystal's structure and ground state.", "Nearly all the compounds of Am from which the hull is built are copies of like elements' compounds, so a missing competing phase is likelier than usual.", "A partly filled 5f shell has several states in r²SCAN, and a calculation can end in one that is up to 0.1 eV per atom above the lowest, with another gap and another ranking of the magnetic orders. In our tests against measurement, r²SCAN bound trivalent americium too weakly, by about 0.8 eV for each Am atom, and tetravalent by 0.4. So it can make americium divalent where it really isn't.", "r²SCAN puts the filled 5f levels of americium too high and the empty ones too low, so the real gap may be much wider than r²SCAN's, as it was by 1.5 to 2 eV in our tests of three dioxides.", "r²SCAN can choose the wrong magnetic order, or give one to a crystal that really has none."], "caution": "The crystal's structure or ground state is in some doubt; see the notes after the results.", "values": {"band_gap_eV": 2.47, "gap_type": "indirect, but nearly direct", "least_direct_gap_eV": 2.5, "band_gap_with_spin_orbit_eV": null}, "structure": {"cell": {"a": 8.312, "c": 7.327}, "sites": [["Li", "18f", 0.3528, 0, 0], ["Am", "3a", 0, 0, 0], ["O", "18h", 0.1234, 0.8766, 0.1465]], "relaxed_in": "r²SCAN", "starting_structure": "a guess, made by putting other elements into another crystal's structure, with its cell estimated from like compounds, by learned potentials and a fit to DFT's volumes"}, "ground_state": {"method": "r²SCAN", "program": "our DFT code", "energy_above_hull_meV_per_atom": 4, "band_gap_eV": 0.65, "band_gap_with_spin_orbit_eV": 0.56, "magnetic_order": "antiferromagnetic", "kind_of_order_is_decided_in_this_method": false}, "notes_on_the_results": {"notes": ["HSE06 with spin–orbit coupling isn't set up here for magnets. The change that the coupling makes in r²SCAN would leave a gap of 2.38 eV, but what it does to this partly filled shell there needn't hold in HSE06.", "The remaining notes are on the crystal's structure and ground state.", "The ground state's moments on americium are the spins alone, without the orbital moments that spin–orbit coupling brings. The real moments on americium, and their order, may be quite different, or they may vanish.", "The magnetic order is undecided, since the lowest states are too close to rank with confidence.", "A distortion to a lower symmetry strains the crystal by up to 0.4% and shifts atoms by up to 0.01 Å, which is averaged out in the structure that is given."]}, "run_times": {"this_property": ["Our DFT code, HSE06 single point with band energies (26 atoms, 3×3×3 k-mesh, bands at 6 k-points, spin-polarised): 7.4 min on 16 vCPUs (Intel Xeon).", "Our DFT code, PBEsol+U single point, 2 runs (26 atoms, 9 k-points, spin-polarised): 15 to 17 s each on 4 vCPUs (Intel Xeon).", "Our DFT code, PBEsol+U search for the lowest filling of the orbitals (26 atoms, 9 k-points, spin-polarised, light settings): 2.6 min on 4 vCPUs (Intel Xeon).", "Our DFT code, HSE06 single point (26 atoms, 3×3×3 k-mesh, spin-polarised): 1.9 min on 16 vCPUs (AMD EPYC).", "Together these used 2.7 vCPU-hours."]}}